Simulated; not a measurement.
{"formula": "Ce3Rh4Si4", "space_group": "Immm", "property": "surface energy and work function", "of": {"face": "(1 0 7)", "termination": "Rh, with Rh at 0.14 Å and Si at 0.24 Å beneath it as cut"}, "method": {"name": "r²SCAN on a slab", "program": "dft", "known_error": "In our r²SCAN tests on four faces of Fe and Ni, work functions were 0.25 to 1.0 eV too low, and Fe's mean surface energy matched measurement; other magnets' are untested."}, "notes": ["The slab was started in the crystal's magnetic order, and no other was tried at the face.", "Its f electrons can settle in other orbitals than the crystal's, which isn't checked directly. In our tests that moved a metal's surface energy by about 0.1 J/m², and made an oxide's far too high.", "The surface stress is rough: in our test on one face of a metal, it went from 0.8 to 1.9 N/m with the mesh and the thickness.", "The moments are sizes, for each element's outermost atoms, however deep those lie. Each is within a sphere whose radius is about 0.4 of its atom's shortest bond, so a change in that bond at the face changes the value by that alone.", "The cut breaks 15.4 Ce–Rh (3.10 to 3.32 Å), 12.8 Ce–Si (3.10 to 3.19 Å), 5.1 Rh–Si (2.38 to 2.42 Å), 2.6 Rh–Rh (2.90 Å) and 1.3 Si–Si (2.36 Å) bonds per nm², for the two new faces together.", "The slab is bare and stoichiometric. A learned potential (PET-OMat) chose its cut and starting positions, from which r²SCAN relaxed it. A reconstruction may have been missed, and no other thickness was tried.", "The remaining notes are on the crystal's structure and ground state.", "r²SCAN leaves the 4f electron of trivalent Ce at the Fermi level, which can make an insulator a metal. A partly filled 4f shell has several states in r²SCAN, and a calculation can end in one that is up to 0.1 eV per atom above the lowest.", "r²SCAN can give a metal moments that are too large, or that the real one lacks, and can choose the wrong order."], "caution": "Some of these results are doubtful; see the notes after them.", "structure": {"cell": {"a": 4.046, "b": 4.165, "c": 24.442}, "sites": [["Ce", "2a", 0, 0, 0], ["Ce", "4j", 0.5, 0, 0.3557], ["Rh", "4i", 0, 0, 0.2499], ["Rh", "4j", 0.5, 0, 0.0995], ["Si", "4i", 0, 0, 0.4516], ["Si", "4j", 0.5, 0, 0.1986]], "relaxed_in": "r²SCAN", "starting_structure": "a calculated one from the Materials Project", "slab": {"atoms": 44, "thickness_A": 10.6, "surface_cell": {"a": 4.17, "b": 18.82, "gamma": 96.4}}}, "values": {"surface_energy_J_per_m2": 1.35, "work_function_eV": 3.67, "tensile_surface_stress_averaged_over_directions_N_per_m": 0.3, "outer_atoms_move_out_from_slab_middle_A": {"Rh": -0.24}, "moment_within_spheres_of_topmost_atoms_μB": {"Ce": 0.92}, "their_moment_within_spheres_in_the_crystal_μB": {"Ce": 0.75}}, "ground_state": {"method": "r²SCAN", "program": "dft", "energy_above_hull_meV_per_atom": 3, "magnetic_order": "ferromagnetic", "kind_of_order_is_decided_in_this_method": false}, "notes_on_the_results": {"notes": ["Those differ slightly, which adds to the error of any difference between the runs, and can by itself fail a check.", "The remaining notes are on the crystal's structure and ground state.", "The magnetic order is undecided, since the lowest states are too close to rank with confidence."]}, "run_times": {"this_property": ["The learned potential PET-OMat, first guess at the structure, which DFT may not use (11 atoms): 8 s on 4 vCPUs (AMD EPYC).", "The learned potential PET-OMat, screening and relaxations of candidate slabs, 3 runs (at most 96 atoms): from 26 s (1 face) to 4.2 min (15 faces) on 16 vCPUs, summing to 5.1 min.", "r²SCAN relaxation in a fixed cell (44 atoms, 18 k-points, spin-polarised, cell with vacuum, 7 steps): 3.2 min on 16 vCPUs (AMD EPYC).", "r²SCAN single point, 3 runs (spin-polarised): from 3.2 min (44 atoms, 39 k-points, cell with vacuum) to 9.4 min (11 atoms, 1,287 k-points) on 16 vCPUs (AMD EPYC), summing to 21 min.", "r²SCAN relaxation in a fixed cell, stopped by an error (55 atoms, 18 k-points, spin-polarised, cell with vacuum): 33 min on 16 vCPUs (AMD EPYC).", "r²SCAN relaxation in a fixed cell, out of memory, 2 runs (18 k-points, spin-polarised, cell with vacuum): 3 s (55 atoms) and 5 s (66 atoms) on 32 vCPUs.", "r²SCAN relaxation in a fixed cell, with its SCF unconverged, 2 runs (18 k-points, spin-polarised, cell with vacuum): 43 min (66 atoms) and 51 min (55 atoms) on 16 vCPUs (AMD EPYC).", "r²SCAN relaxation in a fixed cell (66 atoms, 18 k-points, spin-polarised, cell with vacuum, 6 steps): 2.1 h on 16 vCPUs (AMD EPYC).", "r²SCAN single point, with its SCF unconverged (66 atoms, 39 k-points, spin-polarised, cell with vacuum): 38 min on 32 vCPUs (AMD EPYC).", "r²SCAN single point (66 atoms, 39 k-points, spin-polarised, cell with vacuum): 3.8 h on 32 vCPUs (Intel Xeon).", "Together these used 216 vCPU-hours.", "These runs were for 3 cuts of its faces together."]}}